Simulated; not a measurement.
{"formula": "Ca2Ag5F12", "space_group": "P-1", "property": "band gap", "method": {"name": "HSE06, without phonons or spin–orbit coupling", "program": "dft", "known_error": "We have no test on such magnets, and in our tests on 44 magnetic insulators of 3d metals HSE06 missed the measured gap by 0.7 eV on average."}, "notes": ["The least direct gap is taken within one spin.", "Whether the gap is direct is judged in the zone of the magnetic cell, which is twice as large as the crystal's primitive cell and folds its bands.", "The remaining notes are on the crystal's structure and ground state.", "r²SCAN can choose the wrong magnetic order, or give one to a crystal that really has none."], "caution": "The crystal's structure or ground state is in some doubt; see the notes after the results.", "values": {"band_gap_eV": 1.72, "gap_type": "indirect", "least_direct_gap_eV": 1.81, "sizes_of_the_largest_moments_within_atomic_spheres_μB": {"Ag": 0.59, "F": 0.12}}, "structure": {"cell": {"a": 6.618, "b": 6.934, "c": 7.202, "alpha": 90.57, "beta": 113.52, "gamma": 114.32}, "sites": [["Ag", "1a", 0, 0, 0], ["Ag", "2i", 0.3271, 0.9497, 0.7374], ["Ag", "2i", 0.4389, 0.4347, 0.6868], ["Ca", "2i", 0.0426, 0.6093, 0.2542], ["F", "2i", 0.0597, 0.3425, 0.4608], ["F", "2i", 0.0976, 0.1278, 0.7669], ["F", "2i", 0.1807, 0.4297, 0.1061], ["F", "2i", 0.2619, 0.8816, 0.1085], ["F", "2i", 0.3655, 0.6344, 0.8408], ["F", "2i", 0.4668, 0.7481, 0.4714]], "relaxed_in": "r²SCAN", "starting_structure": "a calculated one from the Alexandria database"}, "ground_state": {"method": "r²SCAN", "program": "dft", "energy_above_hull_meV_per_atom": 67, "band_gap_eV": 0.47, "magnetic_order": "ferrimagnetic", "kind_of_order_is_decided_in_this_method": false}, "notes_on_the_results": {"notes": ["Both edges belong to the majority spin.", "The remaining notes are on the crystal's structure and ground state.", "The crystal's relaxation began in space group C2/m with 19 atoms in the primitive cell, and didn't keep that symmetry.", "Against the structure on which the magnetic orders were first compared, the lowest one's relaxation strains the crystal by up to 9.3% and shifts atoms by up to 1.44 Å."]}, "run_times": {"this_property": ["HSE06 single point with band energies (38 atoms, 18 k-points, bands at 7 k-points, spin-polarised): 78 s on 32 vCPUs (AMD EPYC)."]}}